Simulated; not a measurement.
{"formula": "RbPuO3(SeO3)", "space_group": "P1", "property": "relaxed structure and formation energy", "method": {"name": "r²SCAN", "program": "dft", "known_error": "On compounds of Pa to Cm in our tests, with or without rVV10, it missed over 50 measured formation enthalpies by 0.07 to 0.08 eV per atom and 147 volumes by 2.2% on average."}, "notes": ["A learned potential took the relaxation's first steps, and DFT finished it. No distortion of lower symmetry was looked for, except any that an order of spins or orbitals brings, so the crystal may be unstable against one.", "The values with spin–orbit coupling rest on a further run, with no atom moved and the spins started along c. All the others leave it out. With Pa to Cm we haven't tested the coupling's effect on the formation energy against measurement, and it can differ much between functionals and between programs.", "The hull is built from a list of measured and predicted phases of these elements, in the same method. Most of those were relaxed by a learned potential and then loosely by DFT, which in a few left the potential's cell as it was.", "In our tests the cohesive energies of Th to Cm missed by up to 1 eV per atom.", "The density takes Pu's mass number as 244.", "A label such as O1 counts that element's sites, in the structure's order.", "Our list of phases has no other structure of this formula, so none was compared.", "A partly filled 5f shell has several states in r²SCAN, and a calculation can end in one that is up to 0.1 eV per atom above the lowest, with another gap and another ranking of the magnetic orders.", "The moments on plutonium are the spins alone, without the orbital moment, which opposes the spin and is usually as large or larger. The real moments on plutonium, and their order, may be quite different, or they may vanish.", "Plutonium has no stable isotope, so this crystal is radioactive.", "With spin–orbit coupling a gap in r²SCAN is usually too narrow, so it needn't be nearer the real one than the gap without.", "r²SCAN can choose the wrong magnetic order, or give one to a crystal that really has none."], "caution": "Some of these results are doubtful; see the notes after them.", "values": {"formation_energy_eV_per_atom": -1.807, "energy_above_hull_meV_per_atom": 146, "cohesive_energy_eV_per_atom": 4.42, "band_gap_eV": 1.83, "gap_is_direct": false, "least_direct_gap_eV": 1.94, "density_g_per_cm3": 4.73, "volume_Å3_per_atom": 19.67, "magnetic_order": "ferromagnetic", "kind_of_order_is_decided_in_this_method": false, "net_moment_μB_per_formula_unit": 1.0, "formation_energy_with_spin_orbit_eV_per_atom": -1.852, "band_gap_with_spin_orbit_eV": 1.46, "dimensions_of_bonding": 3, "is_polar": true, "nearest_neighbours_Å": {"Se–O": 1.7, "Pu–O": 1.78, "Rb–O": 2.86}, "neighbours": {"Rb": "6 O at 2.86 to 3.01 Å [RbO₆ octahedron, angles 70 to 110°; 1 more O at 3.66 Å]", "Pu": "6 O (3 at 1.78 to 1.85 and 3 at 2.23 to 2.36 Å) [PuO₆ octahedron, uneven bonds, angles 68 to 99°]", "Se": "3 O (1 at 1.70, 1 at 1.71 and 1 at 1.76 Å) [SeO₃ trigonal pyramid]", "O1, O2 and O3": "1 Se at 1.70 to 1.76 Å, 1 Pu at 2.23 to 2.36 Å and 1 Rb at 2.86 to 2.95 Å", "O4, O5 and O6": "1 Pu at 1.78 to 1.85 Å and 1 Rb at 2.86 to 3.01 Å"}, "lowest_mixture_of_other_formulas": [{"formula": "Rb2Pu3O8(SeO3)2", "space_group": "P-1", "share_of_atoms": 0.583, "formation_energy_eV_per_atom": -2.187, "structure_is_by_analogy": true}, {"formula": "PuO2(SeO3)", "space_group": "P2_1/m", "share_of_atoms": 0.194, "formation_energy_eV_per_atom": -1.93, "structure_is_by_analogy": true}, {"formula": "Rb2SeO4", "space_group": "Pnma", "share_of_atoms": 0.194, "formation_energy_eV_per_atom": -1.547, "structure_is_from": "the Materials Project"}, {"formula": "O2", "space_group": "C2/m", "share_of_atoms": 0.028, "formation_energy_eV_per_atom": -0.028, "structure_is_from": "the Materials Project"}], "energy_above_that_mixture_meV_per_atom": 146}, "structure": {"cell": {"a": 5.853, "b": 5.645, "c": 6.179, "alpha": 88.98, "beta": 60.12, "gamma": 89.63}, "sites": [["Rb", "1a", 0, 0, 0], ["Pu", "1a", 0.6593, 0.5227, 0.669], ["Se", "1a", 0.2604, 0.5386, 0.418], ["O", "1a", 0.0251, 0.7133, 0.3919], ["O", "1a", 0.0347, 0.3607, 0.655], ["O", "1a", 0.365, 0.7179, 0.5699], ["O", "1a", 0.4057, 0.3303, 0.916], ["O", "1a", 0.6219, 0.7388, 0.8917], ["O", "1a", 0.7062, 0.3241, 0.429]], "relaxed_in": "r²SCAN", "before_relaxation": {"source": "a calculated one from the Alexandria database", "space_group": "P1", "cell": {"a": 5.897, "b": 5.9, "c": 6.076, "alpha": 89.87, "beta": 62.26, "gamma": 89.97}, "sites": [["Rb", "1a", 0, 0, 0], ["Pu", "1a", 0.654, 0.5052, 0.6706], ["Se", "1a", 0.2435, 0.5275, 0.4222], ["O", "1a", 0.0042, 0.6967, 0.3986], ["O", "1a", 0.0253, 0.3419, 0.644], ["O", "1a", 0.3432, 0.6931, 0.5963], ["O", "1a", 0.4185, 0.3088, 0.9143], ["O", "1a", 0.6272, 0.7082, 0.9071], ["O", "1a", 0.6843, 0.3197, 0.4187]]}}, "notes_on_the_results": {"notes": ["The lowest orders that were compared lie within 1 meV per magnetic atom of each other, so in this method the crystal would order only below about 10 K, if at all, unless other pairs of spins couple more strongly.", "Through its 6 O, Pu shares an edge with 1 Se, and a corner with 1 Se. Through its 3 O, Se shares an edge with 1 Pu, and a corner with 1 Pu. That count leaves out Rb.", "The formation energy is relative to bcc Rb, distorted δ-Pu (not its usual form, antiferromagnetic in r²SCAN, unlike the real metal), trigonal Se and O₂ molecules.", "The magnetic order is undecided, since the lowest states are too close to rank with confidence.", "The band gap runs from the top of the valence bands at the zone-boundary point k = (0, 0, 0.5) in the minority spin to the bottom of the conduction bands at the zone-boundary point k = (0.5, 0.5, 0.5) in the other. The least direct gap within one spin lies at the zone-boundary point k = (0, 0, 0.5). r²SCAN puts the filled 5f levels of plutonium too high and the empty ones too low, so the real gap may be much wider than r²SCAN's, as it was by 1.5 to 2 eV in our tests of three dioxides. Here k is in the reciprocal axes of the conventional cell."]}, "run_times": {"relaxation_and_ground_state": ["The learned potential PET-OMat, first guess at the structure, which DFT may not use (9 atoms): 8 s on 4 vCPUs (Intel Xeon).", "r²SCAN single point, 10 runs: from 17 s (9 atoms, 36 k-points, light settings) to 1.8 min (9 atoms, 4×4×4 k-mesh, spin-polarised) on 4 vCPUs (Intel Xeon), summing to 8.3 min.", "r²SCAN single point, 17 runs (spin-polarised): from 20 s (18 atoms, 24 k-points, light settings) to 99 s (18 atoms, 120 k-points) on 16 vCPUs (Intel Xeon), summing to 13 min.", "r²SCAN relaxation (9 atoms, 4×4×4 k-mesh, spin-polarised, 15 steps): 3.6 min on 16 vCPUs (Intel Xeon).", "r²SCAN single point with band energies, 2 runs (9 atoms, 240 k-points, spin-polarised): 72 s (bands at 53 k-points) and 86 s (bands at 203 k-points) on 16 vCPUs (Intel Xeon).", "r²SCAN single point with band energies (9 atoms, 36 k-points, bands at 16 k-points, spin-polarised): 76 s on 4 vCPUs (Intel Xeon).", "r²SCAN+SOC single point with band energies, 2 runs (9 atoms, 36 k-points): 1.7 min (bands at 16 k-points) and 8.8 min (with a search for the band edges over many further k-points) on 16 vCPUs (Intel Xeon).", "Together these used 8.5 vCPU-hours."]}}